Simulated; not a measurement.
{"formula": "Rb2Na(O2)4", "space_group": "C2/m", "property": "optical response and colour of a metal", "method": {"name": "r²SCAN", "program": "dft", "known_error": "In our tests on 21 metals, its reflectance near 633 nm missed the measured one by 4 percentage points in the median, but by 19 to 28 in copper, TiN and AuAl₂, and in an earlier test by 38 in VN."}, "notes": ["The spectrum is that of independent particles, without local fields or spin–orbit coupling. The free electrons' damping isn't calculated, but taken as 0.1 eV. The transitions between bands are smeared by 0.1 eV, and their lifetimes, which would smooth peaks and dips, are left out.", "A reflectance is a flat surface's at normal incidence, and the colour is that of its mirror reflection in daylight. They and ε are means over polarisations. The film is free-standing and has that mean ε, and the sunlight is AM1.5G. The sphere is far smaller than the wavelength, and a value for a range is a mean over photon energy. The dip is the lowest clear local minimum from 390 to 750 nm, and its place is only rough.", "These are the figures of the magnetic order that is given, and can change much with that order. The plasma energy and colour can be far off if the moments are false.", "The lowest plasmon is taken as the first energy at which ε₁ rises through zero with an ε₂ under 2, or under 5 if that zero is sharp. The strongest peak of energy loss can lie far higher.", "The remaining notes are on the crystal's structure and ground state.", "The crystal's structure is within 0.1 Å of space group Immm.", "r²SCAN can give a metal moments that are too large, or that the real one lacks, and can choose the wrong order."], "caution": "The crystal's structure or ground state is in some doubt; see the notes after the results.", "structure": {"cell": {"a": 18.295, "b": 4.653, "c": 4.594, "beta": 104.62}, "sites": [["Rb", "4i", 0.3603, 0, 0.3579], ["Na", "2a", 0, 0, 0], ["O", "4i", 0.0376, 0, 0.5384], ["O", "4i", 0.4627, 0, 0.9582], ["O", "8j", 0.193, 0.1372, 0.2012]], "relaxed_in": "r²SCAN", "starting_structure": "a calculated one from the Alexandria database"}, "values": {"unscreened_plasma_energy_of_free_electrons_eV": 0.64, "least_unscreened_plasma_energy_over_polarisations_eV": 0.25, "polarisation_of_plasmon_and_onset": "in the direction in which the crystal conducts best", "lowest_plasmon_eV": 0.76, "interband_onset_eV": null, "width_of_clear_window_above_plasmon_eV": 0.0, "reflectance_percent": {"450 nm": 3, "550 nm": 2, "633 nm": 1, "650 nm": 1}, "permittivity_at_633_nm": {"ε1": 1.6, "ε2": 0.01}, "dip_in_reflectance": {"wavelength_nm": 730, "reflectance_percent": 1}, "interband_ε2": {"0.5 eV": 6.7, "0.75 eV": 1.3, "1 eV": 2.1, "1.25 eV": 1.4, "1.5 eV": 0.16, "2 eV": 0.0, "3 eV": 0.0, "5 eV": 0.03}, "colour_CIELAB": {"L*": 16, "a*": -2, "b*": -7, "C*": 7}, "sunlight_absorbed_by_an_opaque_piece_percent": 90, "daylight_through_a_10_nm_film_percent": 100, "width_of_hyperbolic_range_eV": 0.17, "absorption_of_a_small_sphere_in_water_um2_per_um3": {"400 to 700 nm": 0.03, "700 to 1350 nm": 6.6}, "mean_interband_ε2_from_800_to_2500_nm": 1.8}, "ground_state": {"method": "r²SCAN", "program": "dft", "energy_above_hull_meV_per_atom": 0, "magnetic_order": "ferromagnetic", "kind_of_order_is_decided_in_this_method": false}, "notes_on_the_results": {"notes": ["The free electrons' plasma energy is 0.64 eV (1.0 along b, 0.5 nearly perpendicular to the ab plane and 0.2 at 3° from a). The plasmon is given for light polarised in the direction in which the crystal conducts best. With the transitions between bands, the lowest plasmon lies at 0.76 eV, where that polarisation's ε₁ rises through zero and ε₂, with the free electrons' part, is 1.5.", "Up to 8 eV, the mean ε₂ of the transitions between bands has local peaks of 2.3 at 1.1 eV and 3.3 at 5.8 eV. For light polarised in the direction in which the crystal conducts best, the ε₂ of the transitions between bands is already over 1 at 0.3 eV, the lowest energy that is looked at, so no onset is given. But it falls under 1 higher up. Counting only energies below 5 eV, it stays there longest from 1.30 eV, and that stretch ends at 5.99 eV. It is over 1 at the plasmon, so no clear window, in which it would stay under 1, opens there.", "At 633 nm, depending on the polarisation, the reflectance runs from 0 to 3%, a contrast of 3 points.", "Between 0.5 and 5 eV, a small sphere of it in water absorbs with its most prominent peak at 0.73 eV, where its cross-section for each volume is 20 μm² per μm³ and ε is −3.2 + 1.6i for the polarisation that absorbs most. The sphere's plasmon needs ε₁ near −3.5 and a small ε₂.", "From 5.96 eV to 6.13 eV the crystal is hyperbolic: ε₁ is negative for one polarisation and positive for another, and in both larger in size than ε₂. The loss matters least at 6.08 eV, where ε is −1.0 + 0.48i perpendicular to the bc plane and 2.1 + 0.08i along c. Its lower end is set by the negative ε₁, and just beyond it ε is −3.1 + 3.2i perpendicular to the bc plane. Its upper end is set by the negative ε₁, and just beyond it ε is −0.32 + 0.34i perpendicular to the bc plane.", "The remaining notes are on the crystal's structure and ground state.", "The crystal's relaxation moved far from the starting structure.", "The magnetic order is undecided, since the lowest states are too close to rank with confidence.", "The crystal's O₂ or O₃ groups have unpaired electrons, which r²SCAN spreads into a band. The superoxides of K, Rb and Cs are really insulators (Kováčik et al., 2012, arXiv:1206.1423), and this crystal may well be one too."]}, "run_times": {"this_property": ["r²SCAN single point with independent-particle optics (11 atoms, 540 k-points, 97 bands, k·p interpolation between the k-points, spin-polarised): 1.8 min on 16 vCPUs (Intel Xeon)."]}}